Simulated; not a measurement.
{"formula": "K3Ba2NpSe6", "space_group": "C2/m", "property": "Bader charges", "method": {"name": "r²SCAN+rVV10, with Bader's analysis of the density", "program": "our DFT code", "known_error": "In our tests on over 100 crystals, our DFT code's and VASP's mean charges of an element differed by 0.01 e in the median, and by about 0.3 e at most, in perchlorates, where our DFT code's match a calculation with all the electrons."}, "notes": ["A Bader charge is not an oxidation state: in a salt it's usually smaller, and in an alloy it also counts how the atoms share the space.", "Our own script averages the atoms' charges, and gives any maximum of the density on a bond between two like atoms of a non-metal or metalloid to those atoms.", "The values leave out spin–orbit coupling.", "The remaining notes are on the crystal's structure and ground state.", "A partly filled 5f shell has several states in r²SCAN, and a calculation can end in one that is up to 0.1 eV per atom above the lowest, with another gap and another ranking of the magnetic orders.", "The ground state's moments on neptunium are the spins alone, without the orbital moments that spin–orbit coupling brings. The real moments on neptunium, and their order, may be quite different, or they may vanish.", "r²SCAN puts the filled 5f levels of neptunium too high and the empty ones too low, so the real gap may be much wider than r²SCAN's.", "With spin–orbit coupling a gap in r²SCAN+rVV10 is usually too narrow, so it needn't be nearer the real one than the gap without.", "r²SCAN+rVV10 can choose the wrong magnetic order, or give one to a crystal that really has none."], "caution": "The crystal's structure or ground state is in some doubt; see the notes after the results.", "structure": {"cell": {"a": 7.847, "b": 13.568, "c": 7.95, "beta": 109.48}, "sites": [["K", "2a", 0, 0, 0], ["K", "4g", 0, 0.3273, 0], ["Ba", "4h", 0, 0.1665, 0.5], ["Np", "2d", 0, 0.5, 0.5], ["Se", "4i", 0.2864, 0, 0.7159], ["Se", "8j", 0.2188, 0.3543, 0.7189]], "relaxed_in": "r²SCAN+rVV10", "starting_structure": "a calculated one from the Alexandria database"}, "values": {"mean_charges_e": {"K": 0.8, "Ba": 1.43, "Np": 1.92, "Se": -1.2}, "mean_basin_volumes_Å3": {"K": 22.7, "Ba": 28.2, "Np": 19.9, "Se": 42.4}}, "ground_state": {"method": "r²SCAN+rVV10", "program": "our DFT code", "energy_above_hull_meV_per_atom": 42, "magnetic_order": "antiferromagnetic"}, "notes_on_the_results": {"notes": ["The remaining notes are on the crystal's structure and ground state.", "The ground state's band edges weren't searched for again with spin–orbit coupling, so its gap with that may be too wide."]}, "run_times": {"this_property": ["Our DFT code, r²SCAN+rVV10 single point with Bader charges (24 atoms, 48 k-points, spin-polarised): 3.4 min on 16 vCPUs (Intel Xeon)."]}}